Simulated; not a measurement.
{"formula": "NiTi0.25Mn0.75O3", "space_group": "R-3", "property": "random alloy", "of": {"alloy": "NiTi1-xMnxO3", "x": 0.75}, "method": {"name": "r²SCAN+U (U = 2.4 eV on Ni, 1.7 eV on Mn and 1.4 eV on Ti) on a special quasirandom cell of 80 atoms, at 0 K and without the entropy of mixing; the gap is HSE06's without spin–orbit coupling, from that cell's highest filled level to its lowest empty one", "program": "The DFT code, and icet 4.0 for the arrangement", "known_error": "In our tests on 44 magnetic insulators of 3d metals, HSE06 missed the measured gap, mostly an edge of absorption, by 0.7 eV on average, and was usually too wide."}, "notes": ["The gap is that of one small arrangement, whose outermost levels may lie on a few atoms, so it can differ in a larger cell.", "In our tests two codes' mixing energies differed by up to 1.3 meV per atom, which here would be 0.03 eV in the interaction parameter.", "r²SCAN+U can choose the wrong magnetic order for an end member, or give one to a crystal that really has none.", "The cell holds only 4 Ti atoms, so it is a rough stand-in for a random alloy.", "The distances are means over each shared site's 6 nearest atoms.", "The formation energy is relative to Ni's fitted energy, Mn's fitted energy, Ti's fitted energy and O₂'s fitted energy."], "structure": {"cell": {"a": 4.943, "c": 13.656}, "sites": [["Ni", "6c", 0, 0, 0.1454], [{"Ti": 0.25, "Mn": 0.75}, "6c", 0, 0, 0.346], ["O", "18f", 0.0181, 0.7038, 0.255]], "relaxed_in": "r²SCAN+U", "starting_structure": "one between the relaxed NiTiO3 and NiMnO3, both begun in the structure of NiTiO3, which is a measured one from the Crystallography Open Database"}, "values": {"band_gap_eV": 3.14, "mixing_energy_meV_per_atom": 8.5, "interaction_parameter_eV_per_shared_site": 0.227, "formation_energy_eV_per_atom": -1.853, "net_spin_moment_μB_per_atom": 0.05, "mean_sizes_of_spin_moments_in_atomic_spheres_μB": {"Ni": 1.66, "Mn": 2.56, "O": 0.07}, "density_g_per_cm3": 5.51, "volume_Å3_per_atom": 9.63, "volume_above_vegards_law_percent": 0.0, "mean_nearest_neighbour_distances_Å": {"Ti–O": 1.96, "Mn–O": 1.91}}, "ground_state": {"method": "r²SCAN+U", "program": "dft", "energy_above_hull_meV_per_atom": 9}, "notes_on_the_results": {"notes": ["The cell's spins were started in the ferrimagnetic order that was found for NiMnO3. Another cell, which was started in NiTiO3's order, gave a mixing energy of 17.3 meV per atom, at x = 0.75. No other start was tried, so a lower state may exist, and a real alloy's spins may be disordered. The mixing energy is taken from each end member's own lowest state, which for NiTiO3 is antiferromagnetic.", "Of its spins, 16 of the 16 on Ni ended against the net moment, and none had turned over.", "The structure is the supercell's average, in NiTiO3's symmetry, and the atoms lie up to 0.10 Å from its sites. A learned potential took the relaxation's first steps, and DFT finished it."]}, "run_times": {"this_property": ["r²SCAN+U single point, 8 runs: from 5 s (10 atoms, 98 k-points, spin-polarised) to 11 s (20 atoms, 49 k-points, spin-polarised, light settings) on 4 vCPUs, summing to 67 s.", "r²SCAN+U single point, 7 runs (spin-polarised): from 6 s (20 atoms, 64 k-points, light settings) to 9 s (10 atoms, 8×8×8 k-mesh) on 16 vCPUs, summing to 54 s.", "r²SCAN+U relaxation (10 atoms, 98 k-points, spin-polarised, 7 steps): 17 s on 4 vCPUs (Intel Xeon Platinum 8488C).", "r²SCAN+U single point with band energies (20 atoms, 256 k-points, bands at 46 k-points, spin-polarised): 12 s on 16 vCPUs (AMD EPYC).", "r²SCAN+U single point with band energies, 2 runs (20 atoms, 256 k-points, spin-polarised): 3 s (bands at 31 k-points) and 3 s (bands at 30 k-points) on one H100 GPU.", "The learned potential PET-OMat, first guess at the structure, which DFT may not use (10 atoms): 6 s on 4 vCPUs (AMD EPYC).", "r²SCAN+U single point, 16 runs: from 7 s (10 atoms, 100 k-points, light settings) to 29 s (10 atoms, 432 k-points, spin-polarised) on 4 vCPUs (Intel Xeon), summing to 4.0 min.", "r²SCAN+U single point, 10 runs (spin-polarised): from 7 s (20 atoms, 64 k-points, light settings) to 11 min (80 atoms, 60 k-points) on 16 vCPUs (Intel Xeon), summing to 18 min.", "r²SCAN+U relaxation, 4 runs (spin-polarised): from 7 s (10 atoms, 100 k-points, 6 steps) to 9.7 min (80 atoms, 3×3×3 k-mesh, 5 steps) on 16 vCPUs (Intel Xeon), summing to 17 min.", "r²SCAN+U relaxation (10 atoms, 4×4×4 k-mesh, spin-polarised, 5 steps): 19 s on 4 vCPUs (Intel Xeon).", "r²SCAN+U single point with band energies, 7 runs (spin-polarised): from 9 s (10 atoms, 432 k-points, bands at 19 k-points) to 16 min (80 atoms, 60 k-points, bands at 49 k-points) on 16 vCPUs (Intel Xeon), summing to 42 min.", "The learned potential PET-OMat, relaxations of the shaken end members, with the choice of their supercell, 2 runs (80 atoms): 25 to 27 s each on 4 vCPUs (AMD EPYC).", "icet and the learned potential PET-OMat, search for a special quasirandom structure, and its relaxation to start DFT from, 2 runs (80 atoms): 28 to 33 s each on 4 vCPUs (AMD EPYC).", "HSE06 single point with band energies (80 atoms, 8 k-points, bands at 3 k-points, spin-polarised): 8.4 min on 32 vCPUs (Intel Xeon).", "Together these used 26 vCPU-hours and 6 s of an H100.", "Its runs, timed or not, include those on its pure end members."]}}